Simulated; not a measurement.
{"formula": "MgIn2SnAs4", "space_group": "I-42m", "property": "self-trapping of a carrier as a small polaron", "of": {"carrier": "electron"}, "method": {"name": "r²SCAN+rVV10 supercell at one k-point, searched from several distortions in PBEsol, with the carrier's self-interaction avoided by taking its energy from an orbital of the distorted, neutral cell and its forces from a run with a twentieth of it", "program": "VASP 6.6.1, with our DFT code for the permittivities", "known_error": "In 34 cases in oxides and halides, of which only three were free holes, it agreed with measurement on whether a carrier traps itself."}, "notes": ["A starting distortion around a single atom was calculated for Sn and In, and for no other element.", "The values leave out spin–orbit coupling."], "caution": "The crystal's structure or ground state is in some doubt; see the notes after the results.", "values": {"trapping_energy_eV": 0.0}, "structure": {"cell": {"a": 6.075, "c": 12.02}, "sites": [["Mg", "2a", 0, 0, 0], ["In", "4d", 0, 0.5, 0.25], ["Sn", "2b", 0, 0, 0.5], ["As", "8i", 0.2493, 0.2493, 0.1229]], "relaxed_in": "r²SCAN+rVV10", "starting_structure": "a calculated one, made by putting other elements into a structure from the Materials Project or the Crystallography Open Database and relaxing it with the learned potential PET-OMat"}, "ground_state": {"method": "r²SCAN+rVV10", "program": "our DFT code", "energy_above_hull_meV_per_atom": 0, "magnetic_order": "none"}, "notes_on_the_results": {"notes": ["The supercell has 48 atoms, and its images lie 11.3 Å apart. In that cell, at one mean-value k-point, away from Γ, VASP relaxed two starting distortions with PBEsol, in which none bound the electron, and then the likeliest of them with r²SCAN+rVV10. In r²SCAN+rVV10, at that k-point, the undistorted cell's lowest empty orbital is 60% on As, 20% on In and 17% on Sn, counting only what lies within spheres about the atoms, which would miss much of it if it is s-like.", "No self-trapped electron was found. From the likeliest starting structure it spread too far to count as localised in both functionals, even when the forces that it exerts on the atoms were artificially increased. So the trapping energy is given as 0. A large polaron, wider than the cell, isn't ruled out.", "The remaining notes are on the crystal's structure and ground state.", "At its size, the gap in r²SCAN+rVV10 is typically 20 to 40% too narrow, by our tests, and can be under half the real one."]}, "run_times": {"this_property": ["Our DFT code, r²SCAN single point, 2 runs (8 atoms): 7 s (75 k-points) and 7 s (200 k-points) on 4 vCPUs.", "Our DFT code, r²SCAN single point with band energies, 2 runs (8 atoms, 5×5×5 k-mesh): 8 s (bands at 3 k-points) and 20 s (bands at 70 k-points) on 4 vCPUs.", "Our DFT code, r²SCAN DFPT Γ-point phonons, permittivity and Born charges with their ground state (8 atoms, 200 k-points, further k-points of its own for the field's response): 6 s on one H100 GPU.", "pydefect, finite-size charge corrections: 3 s on 4 vCPUs (AMD EPYC)."]}}